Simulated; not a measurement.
{"formula": "Ni3Zn2Sn2", "space_group": "R3m", "property": "Mössbauer parameters", "of": {"nucleus": "119Sn"}, "method": {"name": "r²SCAN", "program": "dft", "known_error": "In our tests its isomer shifts missed 27 measured ones by 0.12 mm/s on average, and its splittings were typically a quarter off, and too large for tin(II)."}, "notes": ["The parameters are for atoms at rest. Velocities are for the γ ray of 23.87 keV. The splitting has the sign of eQVzz, for the excited level's tabulated quadrupole moment Q of −132 mb (Stone, IAEA, INDC(NDS)-0833, 2021). A site's number counts its element's sites in the structure's order.", "The isomer shift is against CaSnO₃ or SnO₂, from the density at the nucleus by a straight line that is fitted to the measured shifts of 27 sites. How well it ranks similar crystals hasn't been tested.", "Spin–orbit coupling is left out, which can move the gradients at and beside Sn. In our tests it moved some heavy elements' by next to nothing, and Bi's in Bi₂Se₃ by over half."], "structure": {"cell": {"a": 4.207, "c": 20.33}, "sites": [["Ni", "3a", 0, 0, 0], ["Ni", "3a", 0, 0, 0.2538], ["Ni", "3a", 0, 0, 0.5063], ["Zn", "3a", 0, 0, 0.1246], ["Zn", "3a", 0, 0, 0.6314], ["Sn", "3a", 0, 0, 0.382], ["Sn", "3a", 0, 0, 0.8731]], "relaxed_in": "r²SCAN", "starting_structure": "a calculated one from the Open Quantum Materials Database"}, "values": {"sites": {"Sn1": {"isomer_shift_mm_per_s": 1.59, "quadrupole_splitting_mm_per_s": 0.84, "Vzz_1e21_V_per_m2": -10.1, "asymmetry": 0, "Vzz_axis": "along c (towards a neighbouring Ni)"}, "Sn2": {"isomer_shift_mm_per_s": 1.47, "quadrupole_splitting_mm_per_s": -0.75, "Vzz_1e21_V_per_m2": 9.06, "asymmetry": 0, "Vzz_axis": "along c (towards a neighbouring Ni)"}}, "mean_isomer_shift_mm_per_s": 1.53}, "ground_state": {"method": "r²SCAN", "program": "dft", "energy_above_hull_meV_per_atom": 30, "magnetic_order": "none"}, "notes_on_the_results": {"notes": ["By Löwdin's projections, Sn1's valence shell holds 1.57 s and 3.37 p electrons, of which the p orbital along the axis of Vzz holds 1.18 electrons, and the two across it 1.10 each on average; Sn2's valence shell holds 1.51 s and 3.41 p electrons, of which the p orbital along the axis of Vzz holds 1.07 electrons, and the two across it 1.17 each on average. These counts move charge from anions to cations, so they compare only between sites with like neighbours, and to about 0.03 electron. In our tests an imbalance of under 0.2 electron followed the gradient poorly. In a few test crystals an s electron was worth about +3.6 mm/s of shift, and a p electron −0.4."]}, "run_times": {"this_property": ["r²SCAN single point with electric field gradients (7 atoms, 4,000 k-points): 31 s on 16 vCPUs (AMD EPYC).", "r²SCAN single point with electric field gradients (7 atoms, 2,048 k-points): 60 s on 4 vCPUs (AMD EPYC).", "r²SCAN single point (7 atoms, 864 k-points): 43 s on 4 vCPUs (AMD EPYC).", "Together these used 15 vCPU-minutes."]}}